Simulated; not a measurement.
{"formula": "Y3Mg3C", "space_group": "Fd-3m", "property": "Bader charges", "method": {"name": "r²SCAN, with Bader's analysis of the density", "program": "our DFT code", "known_error": "In our tests on over 100 crystals, our DFT code's and VASP's mean charges of an element differed by 0.01 e in the median, and by about 0.3 e at most, in perchlorates, where our DFT code's match a calculation with all the electrons."}, "notes": ["Sites are numbered by element in the order of the structure's list, and are given only where an element's atoms differ by 0.05 e or more.", "A Bader charge is not an oxidation state: in a salt it's usually smaller, and in an alloy it also counts how the atoms share the space.", "Our own script averages the atoms' charges, and gives any maximum of the density on a bond between two like atoms of a non-metal or metalloid to those atoms.", "Electrons between the atoms, as in an electride, count as an atom's unless the density has a maximum there."], "structure": {"origin_choice": 2, "cell": {"a": 13.763}, "sites": [["Y", "48f", 0.4396, 0.125, 0.125], ["Mg", "16c", 0, 0, 0], ["Mg", "32e", 0.2043, 0.2043, 0.2043], ["C", "16d", 0.5, 0.5, 0.5]], "relaxed_in": "r²SCAN", "starting_structure": "a calculated one from the Alexandria database"}, "values": {"mean_charges_e": {"Y": 1.42, "Mg": -0.59, "C": -2.48}, "charges_of_unlike_sites_e": {"Mg1": -1.79, "Mg2": 0.01}, "mean_basin_volumes_Å3": {"Y": 19.6, "Mg": 26.6, "C": 23.8}, "electrons_outside_the_atoms_per_formula_unit": 0.03}, "ground_state": {"method": "r²SCAN", "program": "our DFT code", "energy_above_hull_meV_per_atom": 12, "magnetic_order": "none"}, "notes_on_the_results": {"notes": ["The density has maxima away from the nuclei, whose 0.03 electrons per formula unit belong to no atom."]}, "run_times": {"this_property": ["Our DFT code, r²SCAN single point with Bader charges (28 atoms, 5×5×5 k-mesh): 16 s on 16 vCPUs (Intel Xeon)."]}}